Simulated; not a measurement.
{"formula": "TaPd12Cu6", "space_group": "R-3", "property": "Bader charges", "method": {"name": "r²SCAN, with Bader's analysis of the density", "program": "our DFT code", "known_error": "In our tests on over 100 crystals, our DFT code's and VASP's mean charges of an element differed by 0.01 e in the median, and by about 0.3 e at most, in perchlorates, where our DFT code's match a calculation with all the electrons."}, "notes": ["A Bader charge is not an oxidation state: in a salt it's usually smaller, and in an alloy it also counts how the atoms share the space.", "Our own script averages the atoms' charges, and gives any maximum of the density on a bond between two like atoms of a non-metal or metalloid to those atoms.", "Electrons between the atoms, as in an electride, count as an atom's unless the density has a maximum there.", "The values leave out spin–orbit coupling."], "structure": {"cell": {"a": 11.756, "c": 6.686}, "sites": [["Ta", "3a", 0, 0, 0], ["Pd", "18f", 0.0135, 0.1401, 0.6672], ["Pd", "18f", 0.0672, 0.5613, 0.6708], ["Cu", "18f", 0.035, 0.2811, 0.3273]], "relaxed_in": "r²SCAN", "starting_structure": "a calculated one from the Alexandria database"}, "values": {"mean_charges_e": {"Ta": 1.7, "Pd": -0.26, "Cu": 0.24}, "mean_basin_volumes_Å3": {"Ta": 12.3, "Pd": 15.4, "Cu": 11.5}}, "ground_state": {"method": "r²SCAN", "program": "our DFT code", "energy_above_hull_meV_per_atom": 33, "magnetic_order": "none"}, "run_times": {"this_property": ["Our DFT code, r²SCAN single point with Bader charges (19 atoms, 392 k-points): 37 s on 16 vCPUs (Intel Xeon)."]}}